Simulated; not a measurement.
{"formula": "SrCo2Ga", "space_group": "P6_3/mmc", "property": "electric field gradients and quadrupole couplings", "method": {"name": "r²SCAN", "program": "dft", "known_error": "In our tests on 74 crystals, none a known magnet or with a U, 83 quadrupole couplings lay typically 10% from the measured ones, but small ones can be far off, and in four salts with nearly degenerate d orbitals Fe's Mössbauer splittings were mostly 1.6 to 3 times too large."}, "notes": ["The gradients are for atoms at rest. Vzz is the tensor's principal value of largest size. A coupling is the size of eQVzz/h, for the isotope's tabulated quadrupole moment Q (Stone, IAEA, INDC(NDS)-0833, 2021).", "The gradients are those of the magnetic state, whose order, uneven filling of the orbitals or slight distortion can give a site a gradient or an asymmetry that the structure's symmetry forbids. Where it makes a site's atoms differ, the largest is given. An NQR line leaves out the hyperfine field of that order, which would split it.", "The remaining notes are on the crystal's structure and ground state.", "r²SCAN puts the magnetic metals Cr, Fe and Co too low in energy beside many of their compounds, so one that has been made can seem unstable, most of all where that element is among its competing phases.", "r²SCAN can give a metal moments that are too large, or that the real one lacks, and can choose the wrong order."], "caution": "Some of these results are doubtful; see the notes after them.", "structure": {"cell": {"a": 4.163, "c": 10.837}, "sites": [["Sr", "2c", "1/3", "2/3", 0.25], ["Co", "4f", "1/3", "2/3", 0.517], ["Ga", "2a", 0, 0, 0]], "relaxed_in": "r²SCAN", "starting_structure": "a calculated one from the Alexandria database"}, "values": {"sites": {"Sr": {"Vzz_1e21_V_per_m2": -11.5, "asymmetry": 0.0, "isotope": "87Sr", "quadrupole_coupling_size_MHz": 84.9, "highest_NQR_line_MHz": 14.1}, "Co": {"Vzz_1e21_V_per_m2": 2.03, "asymmetry": 0.0, "isotope": "59Co", "quadrupole_coupling_size_MHz": 20.6, "highest_NQR_line_MHz": 4.42}, "Ga": {"Vzz_1e21_V_per_m2": 14.5, "asymmetry": 0.0, "Vzz_axis": "along c", "isotope": "69Ga", "quadrupole_coupling_size_MHz": 60.1, "highest_NQR_line_MHz": 30.1}}}, "ground_state": {"method": "r²SCAN", "program": "dft", "energy_above_hull_meV_per_atom": 116, "magnetic_order": "antiferromagnetic"}, "notes_on_the_results": {"notes": ["By Löwdin's projections, Ga's p orbital along the axis of Vzz holds 0.86 electrons, and the two across it 0.99 each on average. These counts move charge from anions to cations, so they compare only between sites with like neighbours, and to about 0.03 electron. In our tests an imbalance of under 0.2 electron followed the gradient poorly.", "At Sr and Co, a coarser mesh of k-points may change the gradient by up to a quarter, or by 0.04 × 10²¹ V/m² where it is small."]}, "run_times": {"this_property": ["r²SCAN single point with electric field gradients, 2 runs (8 atoms, spin-polarised): 47 s (1,350 k-points) and 86 s (3,200 k-points) on 16 vCPUs (Intel Xeon).", "r²SCAN single point (8 atoms, 720 k-points, spin-polarised): 53 s on 16 vCPUs (Intel Xeon).", "Together these used 50 vCPU-minutes."]}}